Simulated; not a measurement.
{"formula": "Ca4Pd4Si3", "space_group": "C2/c", "property": "surface energy and work function", "of": {"face": "(1 0 0)", "terminations": ["CaSi, with Pd at 1.00 Å beneath it as cut", "Ca, with Pd at 0.12 Å beneath it as cut"]}, "method": {"name": "r²SCAN on a slab", "program": "dft", "known_error": "In our r²SCAN tests, work functions were 0.2 eV too low on average and up to 0.7 (37 faces of 16 crystals), and five elements' mean surface energies within 21% of measurement; compounds' are untested."}, "notes": ["The surface stress is rough: in our test on one face of a metal, it went from 0.8 to 1.9 N/m with the mesh and the thickness.", "The cut breaks 13.5 Ca–Ca (3.61 to 3.70 Å), 13.5 Ca–Pd (3.03 to 3.09 Å), 13.5 Ca–Si (2.99 to 3.34 Å) and 4.5 Pd–Si (2.58 Å) bonds per nm², for the two new faces together.", "The slab's two sides differ, so its energy and stress are their means, and any pair of numbers is in the order of the terminations.", "The slab is bare and stoichiometric. A learned potential (PET-OMat) chose its cut and starting positions, from which r²SCAN relaxed it, with its middle held. A reconstruction may have been missed, and no other thickness was tried."], "structure": {"cell": {"a": 20.845, "b": 5.68, "c": 7.825, "beta": 109.33}, "sites": [["Ca", "8f", 0.0676, 0.1336, 0.1736], ["Ca", "8f", 0.1695, 0.3754, 0.9068], ["Pd", "8f", 0.0616, 0.364, 0.5245], ["Pd", "8f", 0.2217, 0.1366, 0.3206], ["Si", "4e", 0, 0.6163, 0.25], ["Si", "8f", 0.1721, 0.1324, 0.5669]], "relaxed_in": "r²SCAN", "starting_structure": "a calculated one from the Materials Project", "slab": {"atoms": 44, "thickness_A": 19.7, "surface_cell": {"a": 5.68, "b": 7.83, "gamma": 90.0}}}, "values": {"mean_surface_energy_J_per_m2": 0.91, "work_function_eV": [2.8, 2.84], "mean_tensile_surface_stress_averaged_over_directions_N_per_m": 1.0, "outer_atoms_move_out_from_slab_middle_A": [{"Ca": 0.08, "Si": -0.23}, {"Ca": 0.32}]}, "ground_state": {"method": "r²SCAN", "program": "dft", "energy_above_hull_meV_per_atom": 0, "magnetic_order": "none"}, "run_times": {"this_property": ["The learned potential PET-OMat, first guess at the structure, which DFT may not use (22 atoms): 13 s on 4 vCPUs (AMD EPYC).", "The learned potential PET-OMat, screening and relaxations of candidate slabs, 3 runs (at most 112 atoms): from 69 s (1 face) to 6.5 min (16 faces) on 16 vCPUs, summing to 9.4 min.", "r²SCAN relaxation in a fixed cell, 4 runs (cell with vacuum): from 1.8 min (44 atoms, 35 k-points, 5 steps) to 5.2 min (88 atoms, 14 k-points, 5 steps) on 16 vCPUs (Intel Xeon), summing to 13 min.", "r²SCAN single point, 8 runs: from 60 s (22 atoms, 500 k-points) to 5.2 min (88 atoms, 30 k-points, cell with vacuum) on 16 vCPUs, summing to 19 min.", "Together these used 11 vCPU-hours.", "These runs were for 4 cuts of its faces together."]}}